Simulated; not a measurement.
{"formula": "La3RhAg", "space_group": "Cmcm", "property": "plasma frequency and Fermi velocity", "method": {"name": "r²SCAN", "program": "The DFT code and BoltzTraP2 26.3.1", "known_error": "In our tests on 28 metals, its plasma frequencies missed the measured ones by 13% in the median and were mostly too high, most of all in the magnets Fe and FeSn, at 1.7 and 2.6 times the measured."}, "notes": ["BoltzTraP2 interpolated the bands from 872 irreducible k-points. The sums over the Fermi surface are at 300 K, without spin–orbit coupling. The plasma frequency is Drude's, unscreened. All electrons are taken to have one mean free path λ, which isn't calculated. Correlations that make electrons heavier are left out."], "caution": "The crystal's structure or ground state is in some doubt; see the notes after the results.", "structure": {"cell": {"a": 4.808, "b": 11.615, "c": 10.481}, "sites": [["La", "4c", 0, 0.0663, 0.25], ["La", "8f", 0, 0.3516, 0.04], ["Rh", "4a", 0, 0, 0], ["Ag", "4c", 0, 0.7726, 0.25]], "relaxed_in": "r²SCAN", "starting_structure": "a calculated one from the Alexandria database"}, "values": {"plasma_frequency_eV": 2.67, "rms_fermi_velocity_1e5_m_per_s": 2.61, "resistivity_times_mean_free_path_1e-16_ohm_m2": 19.9, "lowest_plasma_frequency_eV": 2.14, "highest_plasma_frequency_eV": 3.02, "resistivity_times_mean_free_path_along_best_axis_1e-16_ohm_m2": 17.0, "resistivity_times_mean_free_path_along_worst_axis_1e-16_ohm_m2": 26.0}, "ground_state": {"method": "r²SCAN", "program": "dft", "energy_above_hull_meV_per_atom": 32, "magnetic_order": "none"}, "notes_on_the_results": {"notes": ["The plasma frequency is 3.02 eV along a, 2.78 along c and 2.14 along b, with a root mean square of 2.67. On their own k-mesh, these sums have 1.18 states per eV and atom at the Fermi level.", "The resistivity times λ is 17.0 × 10⁻¹⁶ Ω m² along a, 18.6 along c and 26.0 along b, with a harmonic mean of 19.9.", "The remaining notes are on the crystal's structure and ground state.", "Another structure of this formula, one built by analogy with a form of La₃RhSn, in space group Pnma, lies 25 meV per atom below the crystal."]}, "run_times": {"this_property": ["r²SCAN single point with band energies, 7 runs (10 atoms, 180 k-points): from 12 s (bands at 56 k-points) to 56 s (bands at 872 k-points) on 16 vCPUs (AMD EPYC), summing to 3.2 min.", "BoltzTraP2, band interpolation and Boltzmann transport, 4 runs (10 atoms, 8 bands): from 4 s (56 irreducible k-points) to 8 s (872 irreducible k-points) on 4 vCPUs (Intel Xeon), summing to 20 s.", "Together these used 53 vCPU-minutes."]}}